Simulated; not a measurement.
{"formula": "Rb4P2S6·6H2O", "space_group": "P2_1/c", "property": "surface energy and band edges", "of": {"face": "(0 1 0)", "termination": "RbO, with SH2 at 0.44 Å beneath it as cut"}, "method": {"name": "r²SCAN on a slab, with HSE06 for the band edges that are marked so", "program": "dft", "known_error": "In our tests on ten faces, ionisation energies were on average 0.4 eV off in HSE06 and 0.8 in r²SCAN, and up to 1.1 and 1.7 too low (MgO), and seven faces' affinities 0.3 and 0.4 eV off on average, and up to 0.9 and 1.2; the surface energy is untested."}, "notes": ["The cut breaks 10.6 Rb–S (3.45 to 3.71 Å) and 2.6 Rb–O (2.91 Å) bonds per nm², besides 2.6 Rb–O (3.35 Å) contacts, for the two new faces together.", "The slab is bare and stoichiometric. A learned potential (PET-OMat) chose its cut and starting positions, from which r²SCAN relaxed it, with its middle held. A reconstruction may have been missed.", "The remaining notes are on the crystal's structure and ground state.", "The gap in r²SCAN is typically 20 to 30% too narrow, by our tests."], "structure": {"cell": {"a": 9.101, "b": 12.833, "c": 9.164, "beta": 114.94}, "sites": [["Rb", "4e", 0.1077, 0.1881, 0.1766], ["Rb", "4e", 0.3516, 0.6343, 0.8984], ["H", "4e", 0.2214, 0.5507, 0.4722], ["H", "4e", 0.3734, 0.6238, 0.5455], ["H", "4e", 0.3956, 0.0304, 0.1647], ["H", "4e", 0.3796, 0.1553, 0.8321], ["H", "4e", 0.4121, 0.158, 0.0141], ["H", "4e", 0.4565, 0.605, 0.2532], ["P", "4e", 0.1127, 0.5007, 0.1179], ["O", "4e", 0.2951, 0.5848, 0.5718], ["O", "4e", 0.4253, 0.1023, 0.2036], ["O", "4e", 0.4432, 0.1904, 0.9345], ["S", "4e", 0.0466, 0.0585, 0.7867], ["S", "4e", 0.1819, 0.652, 0.1584], ["S", "4e", 0.2728, 0.0914, 0.5773]], "relaxed_in": "r²SCAN", "starting_structure": "a calculated one from the Materials Project", "slab": {"atoms": 120, "thickness_A": 25.7, "surface_cell": {"a": 9.1, "b": 9.16, "gamma": 114.9}}}, "values": {"surface_energy_J_per_m2": 0.18, "ionisation_energy_eV": 5.09, "electron_affinity_eV": 1.26, "ionisation_energy_hse06_eV": 5.54, "electron_affinity_hse06_eV": 0.99, "gap_at_face_eV": 3.83, "tensile_surface_stress_averaged_over_directions_N_per_m": 0.2, "outer_atoms_move_out_from_slab_middle_A": {"O": 0.34, "Rb": -0.42}}, "ground_state": {"method": "r²SCAN", "program": "dft", "energy_above_hull_meV_per_atom": 6, "magnetic_order": "none"}, "notes_on_the_results": {"notes": ["Another cut of this face gives 0.22 J/m²."]}, "run_times": {"this_property": ["The learned potential PET-OMat, first guess at the structure, which DFT may not use (60 atoms): 14 s on 4 vCPUs (AMD EPYC).", "The learned potential PET-OMat, screening and relaxations of candidate slabs, 4 runs: from 4.2 min (at most 128 atoms, 1 face) to 18 min (at most 200 atoms, 6 faces) on 16 vCPUs, summing to 42 min.", "r²SCAN relaxation in a fixed cell, 9 runs (4 k-points, cell with vacuum): from 47 s (120 atoms, 7 steps) to 3.2 min (120 atoms, 15 steps) on 16 vCPUs, summing to 15 min.", "r²SCAN single point, 16 runs: from 12 s (60 atoms, 18 k-points) to 1.8 min (180 atoms, 6 k-points, cell with vacuum) on 16 vCPUs, summing to 9.8 min.", "r²SCAN single point with band energies, 6 runs: from 9 s (60 atoms, 8 k-points, bands at 1 k-point) to 3.8 min (180 atoms, 6 k-points, bands at 14 k-points, cell with vacuum) on 16 vCPUs, summing to 12 min.", "HSE06 single point with band energies (60 atoms, 4 k-points, bands at 2 k-points): 34 s on 32 vCPUs (Intel Xeon).", "HSE06 single point, 4 runs (cell with vacuum): from 49 s (60 atoms, 4 k-points) to 2.2 min (120 atoms, 2 k-points) on 16 vCPUs, summing to 5.7 min.", "Together these used 23 vCPU-hours.", "These runs were for 5 cuts of its faces together."]}}